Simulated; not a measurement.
{"formula": "Ti6IrAl", "space_group": "Amm2", "property": "orbital make-up of the electronic states", "method": {"name": "r²SCAN, with Löwdin's projections of the states", "program": "our DFT code", "known_error": "In our tests on 61 crystals, our DFT code and VASP agreed within 0.05 eV on a centre and 1 point on a share nine times in ten, but another choice of orbitals often changes a share by 10 to 60% of itself, and typically moves a centre by 0.1 eV, or by 0.3 for an early metal's d and 0.7 for a metal's p."}, "notes": ["Our DFT code projects the states on free atoms' orbitals, made orthogonal by Löwdin's method, and our own script averages over energy, so counts and shares are approximate.", "A shell's centre is the mean energy of the middle 80% of its filled states, over all its element's atoms, and its marks are the means around their 10% and 90% points. Its count includes its share of the bonds, so a formally empty shell has one too.", "Energies are from the Fermi level, and states are counted down to −12 eV, or −17 for Ti 3d and Al 3p. A shell may have gaps between its marks, so its centre is a mean and needn't be a level. Weight in a distant band can pull a mark far out, and the centre too.", "Densities of states are of both spins, and are converged to about 5%, except beside narrow peaks and in dips. Those at the Fermi level are averaged over about 0.1 eV, so beside a steep edge they take in its tail.", "The rest of the states lies in shells that aren't named, such as most elements' outer s, or in no orbital, as between the atoms. Most metals' empty p shells aren't projected on, so their neighbours' counts and shares take in part of that weight.", "These states are calculated without spin–orbit coupling, which would split Ir 5d."], "caution": "The crystal's structure or ground state is in some doubt; see the notes after the results.", "values": {"filled_shells": {"Ti 3d": {"electrons_per_atom": 2.9, "centre_eV": -1.45, "lower_mark_eV": -3.7, "upper_mark_eV": -0.4}, "Ir 5d": {"electrons_per_atom": 7.9, "centre_eV": -3.4, "lower_mark_eV": -4.1, "upper_mark_eV": -2.1}, "Al 3p": {"electrons_per_atom": 2.7, "centre_eV": -2.53, "lower_mark_eV": -4.8, "upper_mark_eV": -0.6}}, "states_at_the_fermi_level_per_eV_per_atom": 0.52, "mean_states_per_eV_per_atom_in_ranges_from_the_fermi_level": {"−1.5 to 0 eV": 1.1, "−0.3 to 0 eV": 0.71, "0 to 0.3 eV": 0.7, "0 to 1.5 eV": 1.17}, "shares_at_the_fermi_level_percent": {"Ti 3d": 74, "Al 3p": 6, "Ir 5d": 4, "the rest": 15}, "states_at_the_fermi_level_per_eV_per_atom_of_its_element": {"Ti 3d": 0.51, "Ir 5d": 0.18, "Al 3p": 0.26}}, "structure": {"cell": {"a": 4.477, "b": 6.447, "c": 9.015}, "sites": [["Ti", "2a", 0, 0, 0], ["Ti", "2b", 0.5, 0, 0.2342], ["Ti", "4d", 0, 0.2497, 0.243], ["Ti", "4e", 0.5, 0.2363, 0.4948], ["Ir", "2a", 0, 0, 0.4961], ["Al", "2b", 0.5, 0, 0.7544]], "relaxed_in": "r²SCAN", "starting_structure": "a calculated one from the Alexandria database"}, "ground_state": {"method": "r²SCAN", "program": "our DFT code", "energy_above_hull_meV_per_atom": 61, "magnetic_order": "antiferromagnetic"}, "notes_on_the_results": {"notes": ["Within 1.5 eV of the Fermi level the density of states, per eV and atom and averaged over about 0.1 eV, is highest (1.60) at +1.30 eV. Within 1.5 eV of the Fermi level it is lowest (0.52) at −0.05 eV.", "The remaining notes are on the crystal's structure and ground state.", "Only some starts reach its moments, and DFT often gives such a metal moments that the real one lacks, so this one's may not be real."]}, "run_times": {"this_property": ["Our DFT code, r²SCAN single point with density of states (16 atoms, 192 k-points, 1,200-point k-mesh for the density of states, spin-polarised): 2.9 min on 16 vCPUs (Intel Xeon)."]}}